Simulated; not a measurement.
{"series": "Hyperfine couplings: single H atoms in oxygen vacancies in amorphous In–Ga–Zn oxide (In:Ga:Zn = 3:1:1)", "what_changes": "the site", "about": "These values are gathered from the members' own records, and the series may have further members that aren't given here. A pair of members is compared in the methods that have both. The methods disagree on it if two put it in opposite orders, each by more than any stated margin, and it's otherwise too close to tell if one is within that margin. Signs are counted likewise. A percentage is null where the mean size is within the margin. Agreement between methods doesn't show that they're right.", "quantities": [{"quantity": "the standard deviation of the whole ESR pattern at charge 0 (with one electron trapped on metals), in mT", "methods_and_checks": ["Plane-wave PAW DFT in VASP 6.6.1, with the potentials In_d, Ga_d_GW, Zn, O and H, at 450 eV, in a periodic amorphous cell of about 72 metal atoms, made self-consistent at the one k-point (¼, ¼, ¼). Each run begins with a rough one in PBEsol, which in a charged cell gives a BRMIX warning, as it starts from neutral atoms. Every run is a single point at a structure that r²SCAN relaxed in our DFT code, in a cell that a learned potential had quenched. A defect's structure is a minimum from a search about one site. It needn't be the lowest there, nor its charge the stable one. The cell has one defect for about 100 O, and a uniform background cancels any charge. Its O are matched to the perfect film's by the least movement, which also names any vacant site, and a distance from the defect is from the nearest of that site and its H. r²SCAN and LAK are meta-GGAs, and HSE06 is a screened hybrid. A hyperfine coupling, as ESR or ENDOR sees it, is between the cell's one unpaired electron and a nucleus, with the atoms at rest, scalar relativity and no spin–orbit coupling. It has an isotropic (Fermi contact) part and a dipolar one, and its principal values include both. The core's polarisation is included for O, and left out for the metals. The nuclear g-factors are 5.586 for ¹H, −0.758 for ¹⁷O, 1.231 for ¹¹⁵In, 1.344 for ⁶⁹Ga and 0.350 for ⁶⁷Zn, from PySCF's table. An atom's spin is that within its own sphere, so the atoms' spins add up to less than one, and H's small sphere holds only about 37% of a neutral H atom's. The spread is the share of the atoms over which the spin lies, by the participation ratio of their spins' sizes. The pattern's standard deviation is that in field of all the ESR lines together, resolved splittings included, from the couplings of all the cell's In, Ga and H, taken as those isotopes, over all directions, at a g of 2 and in a much greater field. It isn't one line's width, and where one nucleus gives most of it, ESR may see separate lines. In, Ga and Zn count as bonded to O within 2.65, 2.35 and 2.5 Å, and to H within 2.45, 2.2 and 2.25, and H to O within 1.3. Such a form is almost never the stable one, and many sites have none. Of about 2,100, 99% lay over the mean of the two neighbouring charges in HSE06, and a neutral H atom by 1.7 to 3.2 eV. In eight small radicals in r²SCAN, each element's largest principal values were on average within 3% of those of PySCF with all electrons. In another, whose spin lies in a p orbital of O, r²SCAN's isotropic part there was 50% too large, and HSE06's 4%. At a Zn with spin in its d shell, the core's term that is left out can exceed the isotropic coupling. In six defects' cells in r²SCAN, four k-points moved the largest isotropic coupling by at most 3%, though in three the gap closed, so a larger cell, which wasn't tried, might not hold the electron so. LAK's and HSE06's values are at r²SCAN's structure, and would differ at their own. No second code has repeated a film. Against the largest principal values at ten nuclei, of interstitial Zn in ZnSe, H in CaF₂, muonium in MgO and the radicals ZnH, GaO and InO, HSE06's median miss was 5%, with eight within 30%, which passes our bars of 15% and three quarters. r²SCAN's was 5%, and LAK's 6%. But the only Ga and In among them, in GaO and InO, were 46 and 68% too small in HSE06, 30 and 44% in r²SCAN, and 10 and 12% in LAK. We found no measured coupling of a vacancy, or in a film."], "members": [{"member": "cell 1, site 124", "r²SCAN": 314.1, "LAK": 311.0, "HSE06": 330.4}, {"member": "cell 2, site 159", "note": "Its form is shallow in r²SCAN, and may ionise in a larger cell.", "r²SCAN": 463.1, "LAK": 495.1, "HSE06": 513.0}, {"member": "cell 2, site 160", "note": "Its form is shallow in r²SCAN, and may ionise in a larger cell. Its form lies over another that a wider search found at its site.", "r²SCAN": 464.3, "LAK": 496.5, "HSE06": 506.8}, {"member": "cell 2, site 160, from a later search", "note": "Its form is shallow in r²SCAN, and may ionise in a larger cell.", "r²SCAN": 467.0, "LAK": 506.1, "HSE06": 516.8}, {"member": "cell 4, site 114", "note": "Its form is shallow in r²SCAN, and may ionise in a larger cell.", "r²SCAN": 373.7, "LAK": 386.8, "HSE06": 398.2}, {"member": "cell 4, site 144", "note": "Its form is shallow in r²SCAN, and may ionise in a larger cell. Its form is a separate and much higher structure.", "r²SCAN": 325.5, "LAK": 320.6, "HSE06": 338.5}, {"member": "cell 4, site 160", "note": "Its form is shallow in r²SCAN, and may ionise in a larger cell. Its form is a separate and much higher structure.", "r²SCAN": 142.4, "LAK": 148.1, "HSE06": 148.6}, {"member": "cell 6, site 152", "note": "Its form is shallow in r²SCAN, and may ionise in a larger cell. Its form is a separate and much higher structure.", "r²SCAN": 146.5, "LAK": 155.2, "HSE06": 152.3}, {"member": "cell 6, site 71", "note": "Its form is a separate and much higher structure."}, {"member": "cell 7, site 113", "note": "Its form is shallow in r²SCAN, and may ionise in a larger cell.", "r²SCAN": 123.6, "LAK": 127.1, "HSE06": 142.4}, {"member": "cell 7, site 115", "note": "Its form is shallow in r²SCAN, and may ionise in a larger cell. Its form lies over another that a wider search found at its site. Its form relaxes to another structure in HSE06.", "r²SCAN": 100.6, "LAK": 106.2, "HSE06": 102.1}, {"member": "cell 7, site 151", "note": "Its form is shallow in r²SCAN, and may ionise in a larger cell. Its form lies over another that a wider search found at its site.", "r²SCAN": 437.5, "LAK": 478.2, "HSE06": 472.6}]}, {"quantity": "¹H's isotropic coupling at an H that isn't a hydroxyl's at charge 0 (with one electron trapped on metals), in MHz", "methods_and_checks": ["Plane-wave PAW DFT in VASP 6.6.1, with the potentials In_d, Ga_d_GW, Zn, O and H, at 450 eV, in a periodic amorphous cell of about 72 metal atoms, made self-consistent at the one k-point (¼, ¼, ¼). Each run begins with a rough one in PBEsol, which in a charged cell gives a BRMIX warning, as it starts from neutral atoms. Every run is a single point at a structure that r²SCAN relaxed in our DFT code, in a cell that a learned potential had quenched. A defect's structure is a minimum from a search about one site. It needn't be the lowest there, nor its charge the stable one. The cell has one defect for about 100 O, and a uniform background cancels any charge. Its O are matched to the perfect film's by the least movement, which also names any vacant site, and a distance from the defect is from the nearest of that site and its H. r²SCAN and LAK are meta-GGAs, and HSE06 is a screened hybrid. A hyperfine coupling, as ESR or ENDOR sees it, is between the cell's one unpaired electron and a nucleus, with the atoms at rest, scalar relativity and no spin–orbit coupling. It has an isotropic (Fermi contact) part and a dipolar one, and its principal values include both. The core's polarisation is included for O, and left out for the metals. The nuclear g-factors are 5.586 for ¹H, −0.758 for ¹⁷O, 1.231 for ¹¹⁵In, 1.344 for ⁶⁹Ga and 0.350 for ⁶⁷Zn, from PySCF's table. An atom's spin is that within its own sphere, so the atoms' spins add up to less than one, and H's small sphere holds only about 37% of a neutral H atom's. The spread is the share of the atoms over which the spin lies, by the participation ratio of their spins' sizes. The pattern's standard deviation is that in field of all the ESR lines together, resolved splittings included, from the couplings of all the cell's In, Ga and H, taken as those isotopes, over all directions, at a g of 2 and in a much greater field. It isn't one line's width, and where one nucleus gives most of it, ESR may see separate lines. In, Ga and Zn count as bonded to O within 2.65, 2.35 and 2.5 Å, and to H within 2.45, 2.2 and 2.25, and H to O within 1.3. Such a form is almost never the stable one, and many sites have none. Of about 2,100, 99% lay over the mean of the two neighbouring charges in HSE06, and a neutral H atom by 1.7 to 3.2 eV. In eight small radicals in r²SCAN, each element's largest principal values were on average within 3% of those of PySCF with all electrons. In another, whose spin lies in a p orbital of O, r²SCAN's isotropic part there was 50% too large, and HSE06's 4%. At a Zn with spin in its d shell, the core's term that is left out can exceed the isotropic coupling. In six defects' cells in r²SCAN, four k-points moved the largest isotropic coupling by at most 3%, though in three the gap closed, so a larger cell, which wasn't tried, might not hold the electron so. LAK's and HSE06's values are at r²SCAN's structure, and would differ at their own. No second code has repeated a film. Against the largest principal values at ten nuclei, of interstitial Zn in ZnSe, H in CaF₂, muonium in MgO and the radicals ZnH, GaO and InO, HSE06's median miss was 5%, with eight within 30%, which passes our bars of 15% and three quarters. r²SCAN's was 5%, and LAK's 6%. But the only Ga and In among them, in GaO and InO, were 46 and 68% too small in HSE06, 30 and 44% in r²SCAN, and 10 and 12% in LAK. We found no measured coupling of a vacancy, or in a film."], "members": [{"r²SCAN": 124.0, "LAK": 117.0, "HSE06": 111.0}, {"note": "Its form is shallow in r²SCAN, and may ionise in a larger cell.", "r²SCAN": 84.0, "LAK": 78.0}, {"note": "Its form is shallow in r²SCAN, and may ionise in a larger cell. Its form lies over another that a wider search found at its site.", "r²SCAN": 102.0, "LAK": 103.0, "HSE06": 94.0}, {"note": "Its form is shallow in r²SCAN, and may ionise in a larger cell.", "r²SCAN": 96.0, "LAK": 98.0, "HSE06": 89.0}, {"note": "Its form is shallow in r²SCAN, and may ionise in a larger cell.", "r²SCAN": 81.0, "LAK": 77.0, "HSE06": 62.0}, {"note": "Its form is shallow in r²SCAN, and may ionise in a larger cell. Its form is a separate and much higher structure.", "r²SCAN": 93.0, "LAK": 88.0, "HSE06": 81.0}, {"note": "Its form is shallow in r²SCAN, and may ionise in a larger cell. Its form is a separate and much higher structure.", "r²SCAN": 92.0, "LAK": 89.0, "HSE06": 81.0}, {"note": "Its form is shallow in r²SCAN, and may ionise in a larger cell. Its form is a separate and much higher structure.", "r²SCAN": 25.0, "LAK": 25.0, "HSE06": 20.0}, {"note": "Its form is a separate and much higher structure."}, {"note": "Its form is shallow in r²SCAN, and may ionise in a larger cell.", "r²SCAN": 257.0, "LAK": 236.0, "HSE06": 239.0}, {"note": "Its form is shallow in r²SCAN, and may ionise in a larger cell. Its form lies over another that a wider search found at its site. Its form relaxes to another structure in HSE06.", "r²SCAN": 60.0, "LAK": 47.0, "HSE06": 47.0}, {"note": "Its form is shallow in r²SCAN, and may ionise in a larger cell. Its form lies over another that a wider search found at its site.", "r²SCAN": 35.0, "LAK": 23.0, "HSE06": 23.0}]}, {"quantity": "¹¹⁵In's isotropic coupling at the metal with the most spin at charge 0 (with one electron trapped on metals), in MHz", "methods_and_checks": ["Plane-wave PAW DFT in VASP 6.6.1, with the potentials In_d, Ga_d_GW, Zn, O and H, at 450 eV, in a periodic amorphous cell of about 72 metal atoms, made self-consistent at the one k-point (¼, ¼, ¼). Each run begins with a rough one in PBEsol, which in a charged cell gives a BRMIX warning, as it starts from neutral atoms. Every run is a single point at a structure that r²SCAN relaxed in our DFT code, in a cell that a learned potential had quenched. A defect's structure is a minimum from a search about one site. It needn't be the lowest there, nor its charge the stable one. The cell has one defect for about 100 O, and a uniform background cancels any charge. Its O are matched to the perfect film's by the least movement, which also names any vacant site, and a distance from the defect is from the nearest of that site and its H. r²SCAN and LAK are meta-GGAs, and HSE06 is a screened hybrid. A hyperfine coupling, as ESR or ENDOR sees it, is between the cell's one unpaired electron and a nucleus, with the atoms at rest, scalar relativity and no spin–orbit coupling. It has an isotropic (Fermi contact) part and a dipolar one, and its principal values include both. The core's polarisation is included for O, and left out for the metals. The nuclear g-factors are 5.586 for ¹H, −0.758 for ¹⁷O, 1.231 for ¹¹⁵In, 1.344 for ⁶⁹Ga and 0.350 for ⁶⁷Zn, from PySCF's table. An atom's spin is that within its own sphere, so the atoms' spins add up to less than one, and H's small sphere holds only about 37% of a neutral H atom's. The spread is the share of the atoms over which the spin lies, by the participation ratio of their spins' sizes. The pattern's standard deviation is that in field of all the ESR lines together, resolved splittings included, from the couplings of all the cell's In, Ga and H, taken as those isotopes, over all directions, at a g of 2 and in a much greater field. It isn't one line's width, and where one nucleus gives most of it, ESR may see separate lines. In, Ga and Zn count as bonded to O within 2.65, 2.35 and 2.5 Å, and to H within 2.45, 2.2 and 2.25, and H to O within 1.3. Such a form is almost never the stable one, and many sites have none. Of about 2,100, 99% lay over the mean of the two neighbouring charges in HSE06, and a neutral H atom by 1.7 to 3.2 eV. In eight small radicals in r²SCAN, each element's largest principal values were on average within 3% of those of PySCF with all electrons. In another, whose spin lies in a p orbital of O, r²SCAN's isotropic part there was 50% too large, and HSE06's 4%. At a Zn with spin in its d shell, the core's term that is left out can exceed the isotropic coupling. In six defects' cells in r²SCAN, four k-points moved the largest isotropic coupling by at most 3%, though in three the gap closed, so a larger cell, which wasn't tried, might not hold the electron so. LAK's and HSE06's values are at r²SCAN's structure, and would differ at their own. No second code has repeated a film. Against the largest principal values at ten nuclei, of interstitial Zn in ZnSe, H in CaF₂, muonium in MgO and the radicals ZnH, GaO and InO, HSE06's median miss was 5%, with eight within 30%, which passes our bars of 15% and three quarters. r²SCAN's was 5%, and LAK's 6%. But the only Ga and In among them, in GaO and InO, were 46 and 68% too small in HSE06, 30 and 44% in r²SCAN, and 10 and 12% in LAK. We found no measured coupling of a vacancy, or in a film."], "members": [{"member": "cell 1, site 124, In 25 (4 O)", "r²SCAN": 2537.0, "LAK": 2516.0, "HSE06": 2673.0}, {"member": "cell 2, site 159, In 30 (4 O)", "note": "Its form is shallow in r²SCAN, and may ionise in a larger cell.", "r²SCAN": 4504.0, "LAK": 4819.0, "HSE06": 4995.0}, {"member": "cell 2, site 160, In 31 (4 O)", "note": "Its form is shallow in r²SCAN, and may ionise in a larger cell. Its form lies over another that a wider search found at its site.", "r²SCAN": 4511.0, "LAK": 4831.0, "HSE06": 4929.0}, {"member": "cell 2, site 160, from a later search, In 31 (4 O)", "note": "Its form is shallow in r²SCAN, and may ionise in a larger cell.", "r²SCAN": 4535.0, "LAK": 4924.0, "HSE06": 5025.0}, {"member": "cell 4, site 114, In 5 (4 O)", "note": "Its form is shallow in r²SCAN, and may ionise in a larger cell.", "r²SCAN": 3628.0, "LAK": 3758.0, "HSE06": 3869.0}, {"member": "cell 4, site 144, In 23 (4 O)", "note": "Its form is shallow in r²SCAN, and may ionise in a larger cell. Its form is a separate and much higher structure.", "r²SCAN": 2263.0, "LAK": 2283.0, "HSE06": 2367.0}, {"member": "cell 6, site 71, In 28 (4 O)", "note": "Its form is a separate and much higher structure."}, {"member": "cell 7, site 151, In 11 (3 O and 1 H)", "note": "Its form is shallow in r²SCAN, and may ionise in a larger cell. Its form lies over another that a wider search found at its site.", "r²SCAN": 4222.0, "LAK": 4629.0, "HSE06": 4560.0}]}, {"quantity": "⁶⁹Ga's isotropic coupling at the metal with the most spin at charge 0 (with one electron trapped on metals), in MHz", "methods_and_checks": ["Plane-wave PAW DFT in VASP 6.6.1, with the potentials In_d, Ga_d_GW, Zn, O and H, at 450 eV, in a periodic amorphous cell of about 72 metal atoms, made self-consistent at the one k-point (¼, ¼, ¼). Each run begins with a rough one in PBEsol, which in a charged cell gives a BRMIX warning, as it starts from neutral atoms. Every run is a single point at a structure that r²SCAN relaxed in our DFT code, in a cell that a learned potential had quenched. A defect's structure is a minimum from a search about one site. It needn't be the lowest there, nor its charge the stable one. The cell has one defect for about 100 O, and a uniform background cancels any charge. Its O are matched to the perfect film's by the least movement, which also names any vacant site, and a distance from the defect is from the nearest of that site and its H. r²SCAN and LAK are meta-GGAs, and HSE06 is a screened hybrid. A hyperfine coupling, as ESR or ENDOR sees it, is between the cell's one unpaired electron and a nucleus, with the atoms at rest, scalar relativity and no spin–orbit coupling. It has an isotropic (Fermi contact) part and a dipolar one, and its principal values include both. The core's polarisation is included for O, and left out for the metals. The nuclear g-factors are 5.586 for ¹H, −0.758 for ¹⁷O, 1.231 for ¹¹⁵In, 1.344 for ⁶⁹Ga and 0.350 for ⁶⁷Zn, from PySCF's table. An atom's spin is that within its own sphere, so the atoms' spins add up to less than one, and H's small sphere holds only about 37% of a neutral H atom's. The spread is the share of the atoms over which the spin lies, by the participation ratio of their spins' sizes. The pattern's standard deviation is that in field of all the ESR lines together, resolved splittings included, from the couplings of all the cell's In, Ga and H, taken as those isotopes, over all directions, at a g of 2 and in a much greater field. It isn't one line's width, and where one nucleus gives most of it, ESR may see separate lines. In, Ga and Zn count as bonded to O within 2.65, 2.35 and 2.5 Å, and to H within 2.45, 2.2 and 2.25, and H to O within 1.3. Such a form is almost never the stable one, and many sites have none. Of about 2,100, 99% lay over the mean of the two neighbouring charges in HSE06, and a neutral H atom by 1.7 to 3.2 eV. In eight small radicals in r²SCAN, each element's largest principal values were on average within 3% of those of PySCF with all electrons. In another, whose spin lies in a p orbital of O, r²SCAN's isotropic part there was 50% too large, and HSE06's 4%. At a Zn with spin in its d shell, the core's term that is left out can exceed the isotropic coupling. In six defects' cells in r²SCAN, four k-points moved the largest isotropic coupling by at most 3%, though in three the gap closed, so a larger cell, which wasn't tried, might not hold the electron so. LAK's and HSE06's values are at r²SCAN's structure, and would differ at their own. No second code has repeated a film. Against the largest principal values at ten nuclei, of interstitial Zn in ZnSe, H in CaF₂, muonium in MgO and the radicals ZnH, GaO and InO, HSE06's median miss was 5%, with eight within 30%, which passes our bars of 15% and three quarters. r²SCAN's was 5%, and LAK's 6%. But the only Ga and In among them, in GaO and InO, were 46 and 68% too small in HSE06, 30 and 44% in r²SCAN, and 10 and 12% in LAK. We found no measured coupling of a vacancy, or in a film."], "members": [{"member": "cell 4, site 160, Ga 44 (3 O)", "note": "Its form is shallow in r²SCAN, and may ionise in a larger cell. Its form is a separate and much higher structure.", "r²SCAN": 3467.0, "LAK": 3641.0, "HSE06": 3646.0}, {"member": "cell 6, site 152, Ga 47 (3 O)", "note": "Its form is shallow in r²SCAN, and may ionise in a larger cell. Its form is a separate and much higher structure.", "r²SCAN": 3606.0, "LAK": 3847.0, "HSE06": 3766.0}, {"member": "cell 7, site 113, Ga 48 (3 O)", "note": "Its form is shallow in r²SCAN, and may ionise in a larger cell.", "r²SCAN": 1154.0, "LAK": 1203.0, "HSE06": 1151.0}, {"member": "cell 7, site 115, Ga 47 (3 O)", "note": "Its form is shallow in r²SCAN, and may ionise in a larger cell. Its form lies over another that a wider search found at its site. Its form relaxes to another structure in HSE06.", "r²SCAN": 2487.0, "LAK": 2648.0, "HSE06": 2527.0}], "agreement": {"margin": 10.0, "all methods": {"on_each_member's_sign": {"agree": 4, "disagree": 0}, "on_each_pair's_order": {"agree": 6, "disagree": 0}}, "LAK against r²SCAN": {"on_each_member's_sign": {"agree": 4, "disagree": 0}, "on_each_pair's_order": {"agree": 6, "disagree": 0}, "mean_difference": 156.0, "mean_absolute_difference_as_percent_of_the_mean_size": 5.8, "mean_absolute_difference_in_changes_between_members_as_percent_of_their_mean_size": 7.1}, "HSE06 against r²SCAN": {"on_each_member's_sign": {"agree": 4, "disagree": 0}, "on_each_pair's_order": {"agree": 6, "disagree": 0}, "mean_difference": 94.0, "mean_absolute_difference_as_percent_of_the_mean_size": 3.6, "mean_absolute_difference_in_changes_between_members_as_percent_of_their_mean_size": 8.0}}}]}